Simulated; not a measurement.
{"formula": "Y2MnS4", "space_group": "Cmc2_1", "property": "surface energy and band edges", "of": {"face": "(0 1 0)", "termination": "S, with S at 0.63 Å beneath it as cut"}, "method": {"name": "r²SCAN on a slab", "program": "dft"}, "notes": ["The cut isn't flat, but goes round some atoms.", "The cut breaks 20.6 Y–S (2.71 to 2.80 Å) bonds per nm², for the two new faces together.", "The slab is bare and stoichiometric. A learned potential (PET-OMat) chose its cut and starting positions, from which r²SCAN relaxed it, with its middle held.", "The remaining notes are on the crystal's structure and ground state.", "r²SCAN can choose the wrong magnetic order, or give one to a crystal that really has none."], "caution": "Some of these results are doubtful; see the notes after them.", "structure": {"cell": {"a": 3.788, "b": 12.413, "c": 12.843}, "sites": [["Y", "4a", 0, 0.1182, 0], ["Y", "4a", 0, 0.3612, 0.2033], ["Mn", "4a", 0, 0.3745, 0.8393], ["S", "4a", 0, 0.0125, 0.7906], ["S", "4a", 0, 0.2599, 0.3901], ["S", "4a", 0, 0.2909, 0.6505], ["S", "4a", 0, 0.462, 0.0171]], "relaxed_in": "r²SCAN", "starting_structure": "a calculated one from the Materials Project", "slab": {"atoms": 56, "thickness_A": 12.4, "surface_cell": {"a": 7.58, "b": 13.39, "gamma": 73.6}}}, "values": {"surface_energy_J_per_m2": null, "ionisation_energy_eV": null, "electron_affinity_eV": null}, "ground_state": {"method": "r²SCAN", "program": "dft", "energy_above_hull_meV_per_atom": 37, "magnetic_order": "antiferromagnetic"}, "notes_on_the_results": {"notes": ["More than 3.5 Å below the face, neighbouring atoms move 1.1 Å against each other as the slab relaxes, so it may no longer be a piece of this crystal. So its figures are unreliable, and none is given as a value.", "The remaining notes are on the crystal's structure and ground state.", "Another structure of this formula, one built by analogy with a form of Lu₂MnS₄, in space group Fd-3m, lies 16 meV per atom below the crystal.", "Without a U, the gap in r²SCAN of a compound with moments on an open d shell can be several times too narrow."], "on_the_method": {"known_error": "None applies, since it gives no value."}}, "run_times": {"this_property": ["The learned potential PET-OMat, first guess at the structure, which DFT may not use (28 atoms): 10 s on 4 vCPUs (Intel Xeon).", "The learned potential PET-OMat, screening and relaxations of candidate slabs, 6 runs: from 17 s (at most 96 atoms) to 3.6 min (at most 96 atoms, 10 faces) on 16 vCPUs (AMD EPYC), summing to 13 min.", "r²SCAN relaxation in a fixed cell, 7 runs (spin-polarised, cell with vacuum): from 49 s (56 atoms, 6 k-points, 6 steps) to 7.8 min (252 atoms, 1 k-point, 6 steps) on 16 vCPUs, summing to 29 min.", "r²SCAN single point, 16 runs (spin-polarised): from 13 s (28 atoms, 27 k-points) to 7.2 min (168 atoms, 4 k-points, cell with vacuum) on 16 vCPUs, summing to 26 min.", "r²SCAN single point (252 atoms, 4 k-points, spin-polarised, cell with vacuum): 9.8 min on 32 vCPUs (Intel Xeon).", "r²SCAN single point with band energies, 3 runs (spin-polarised): from 8 s (28 atoms, 15 k-points, bands at 1 k-point) to 8.9 min (168 atoms, 3 k-points, bands at 11 k-points, cell with vacuum) on 16 vCPUs, summing to 16 min.", "r²SCAN single point with band energies (252 atoms, 4 k-points, bands at 14 k-points, spin-polarised, cell with vacuum): 20 min on 32 vCPUs (AMD EPYC).", "HSE06 single point with band energies (28 atoms, 15 k-points, bands at 3 k-points, spin-polarised): 85 s on 32 vCPUs (Intel Xeon).", "HSE06 single point, 3 runs (spin-polarised, cell with vacuum): from 3.8 min (56 atoms, 2 k-points) to 9.0 min (168 atoms, 1 k-point) on 16 vCPUs, summing to 20 min.", "Together these used 44 vCPU-hours.", "These runs were for 5 cuts of its faces together."]}}